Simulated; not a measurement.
{"material": "an amorphous solid of 12.1% Na₂O, 13.5% K₂O, 15.9% BaO, 4.3% Al₂O₃, 54.2% P₂O₅ by moles", "nominal_atomic_percent": {"Al": 1.69, "Ba": 3.13, "K": 5.31, "Na": 4.75, "O": 63.86, "P": 21.27}, "how_its_cells_were_made": "The learned potential PET-MAD-S 1.6 cooled 6 melts of about 101 atoms (starting temperature 2800 to 3200 K) at 61 to 71 K/ps, with its pressure corrected to DFT's, to 45% of their starting temperature, and then to 300 K in a few ps. VASP, in r²SCAN+rVV10 without spin, then relaxed each glass's atoms and volume at 0 K. Springs kept the hot anions from pairing. So fast a quench leaves more disorder than a real glass has, and the composition may really crystallise or unmix.", "cell": "Number 2 of 6. One cell's values scatter about the glass's.", "atoms_in_the_cell": {"Al": 1, "Ba": 3, "K": 6, "Na": 5, "O": 65, "P": 22}, "structure": {"method": "A learned potential's quench, last relaxed in r²SCAN+rVV10 by our DFT code.", "cubic_cell_side_angstrom": 11.326, "positions_angstrom": {"Al": [[8.96, 1.26, 5.49]], "Ba": [[6.48, 4.75, 1.3], [8.49, 2.55, 9.41], [0.38, 6.72, 7.71]], "K": [[1.9, 1.41, 3.91], [5.46, 8.1, 6.47], [10.82, 9.83, 10.71], [10.82, 4.93, 3.3], [2.15, 10.28, 1.72], [4.49, 1.18, 10.5]], "Na": [[7.12, 3.94, 5.38], [7.35, 9.68, 10.46], [2.57, 10.18, 8.04], [5.44, 8.51, 1.63], [10.69, 9.42, 3.8]], "O": [[8.25, 2.8, 0.77], [7.75, 7.47, 5.1], [10.33, 3.93, 8.08], [10.57, 2.36, 2.78], [8.96, 0.34, 6.99], [3.67, 9.07, 11.29], [2.26, 3.58, 6.96], [7.28, 1.51, 4.99], [5.77, 5.94, 8.84], [3.91, 6.12, 4.28], [11.21, 4.64, 5.82], [10.4, 6.8, 10.07], [6.47, 7.03, 2.97], [1.82, 8.48, 9.58], [4.63, 10.82, 8.41], [2.99, 5.97, 7.18], [6.3, 1.75, 1.82], [1.78, 0.4, 10.59], [5.94, 6.89, 11.25], [10.94, 8.19, 1.66], [10.29, 7.56, 5.27], [1.97, 6.33, 2.68], [5.89, 3.71, 10.13], [3.8, 1.3, 1.85], [8.93, 7.65, 2.95], [6.74, 10.36, 4.64], [10.94, 11.24, 2.08], [6.46, 1.24, 8.41], [9.43, 6.22, 1.01], [10.55, 4.42, 11.0], [8.87, 9.32, 6.3], [1.47, 10.07, 4.31], [4.26, 4.02, 8.32], [2.44, 1.01, 6.73], [9.35, 2.91, 5.96], [6.9, 10.28, 7.44], [5.36, 4.14, 3.67], [3.78, 5.32, 1.16], [1.04, 9.09, 6.63], [5.13, 0.9, 3.88], [8.57, 0.78, 2.27], [6.74, 3.99, 7.7], [3.86, 7.03, 9.81], [8.99, 9.92, 8.82], [1.44, 4.91, 9.73], [4.4, 4.29, 5.89], [5.95, 8.37, 9.17], [8.32, 5.2, 10.33], [2.77, 3.87, 3.97], [8.2, 5.36, 3.77], [1.26, 4.87, 0.96], [0.26, 2.24, 6.66], [5.37, 0.51, 6.24], [10.8, 1.22, 9.81], [8.88, 6.99, 7.33], [1.95, 7.61, 4.79], [5.48, 10.69, 1.84], [3.61, 8.23, 2.91], [1.05, 2.76, 11.11], [2.12, 7.1, 0.31], [3.41, 9.43, 5.87], [9.91, 0.46, 4.28], [7.54, 0.52, 11.27], [8.62, 8.61, 0.61], [1.62, 2.18, 8.83]], "P": [[10.13, 0.94, 2.79], [3.46, 4.58, 7.11], [7.73, 1.44, 1.11], [8.5, 10.29, 7.48], [9.05, 7.71, 6.06], [7.77, 6.79, 3.65], [2.89, 8.07, 10.53], [5.81, 4.36, 8.79], [0.89, 1.48, 10.11], [5.48, 7.15, 9.86], [5.79, 0.11, 7.74], [1.98, 9.25, 5.46], [10.56, 3.59, 6.65], [2.44, 5.9, 1.23], [6.22, 0.37, 4.9], [9.6, 5.78, 10.78], [1.68, 2.14, 7.27], [2.92, 7.18, 3.68], [4.06, 4.5, 4.29], [0.77, 4.29, 10.88], [9.52, 7.8, 1.47], [5.11, 0.72, 2.27]]}}, "density": {"method": "The volume that VASP's r²SCAN+rVV10 gave after the learned potential's quench.", "known_error": "It was 4% from the measured density (root mean square) in 45 oxide glasses and dense films.", "g_per_cm3": 2.87}, "thermal_conductivity": {"method": "Calculated by the harmonic theory of Allen and Feldman, in r²SCAN+rVV10 without spin, by our plane-wave PAW DFT code. That relaxed the cell's atoms again at its volume, to 0.003 eV/Å, and found its force constants by perturbation theory, at 500 eV and Γ. They were interpolated to 4×4×4 wavevectors, with the long-ranged forces of the Born charges. A mode's diffusivity sums its couplings to the others by the heat flux, and we gave that sum's delta function a Gaussian's standard deviation of 1.3 meV, which is four spacings of the lower half of the modes. The modes have Bose–Einstein statistics, and the structure is frozen at every temperature. Anharmonicity, the long free paths of sound waves, any electrons' heat and a film's interfaces are left out.", "known_error": "It usually reads low, and it failed its check on films. For about 55 bulk oxide glasses at room temperature, it gave a median 0.8 of the measured value, and 0.65 to 1.1 for eight in ten. About a quarter of those were measured as diffusivities, which we multiplied by our own heat capacities. For 19 oxide and nitride films the median was 0.8 too, but that range was 0.5 to 1.6, and it predicted the changes between one laboratory's films no better than assuming none. In–Zn and In–Ga–Zn oxides read 0.45 to 0.75, and no oxide of Hf or Zr could be checked. Other temperatures are nearly unchecked, and the cold values can be much lower still, as Si₃N₄'s was at 100 K.", "at_300_k_w_per_m_k": 0.427, "along_x_y_and_z_at_300_k_w_per_m_k": [0.367, 0.391, 0.522], "by_temperature_w_per_m_k": {"100 K": 0.291, "150 K": 0.344, "200 K": 0.38, "250 K": 0.406, "300 K": 0.427, "400 K": 0.457, "500 K": 0.478, "600 K": 0.492}}, "dielectric_response": {"method": "Perturbation theory in r²SCAN+rVV10 by our DFT code, on a shifted 2×2×2 mesh, with the ions' part from the harmonic modes at Γ. One soft mode can dominate that part in a cell.", "known_error": "These weren't themselves checked against measurements. In 356 oxide cells both constants were a median 2% above those of a method in VASP, whose static constant erred by about 25% against measured oxides. That one was 1.6 to 1.8 times too high for five of nine films with much La or Zr, and only 0.4 to 0.6 of the four highest measured constants, those of Nb₂O₅, SrTa₂O₆, LaLuO₃ and a bismuth borate.", "electronic_dielectric_constant": 2.37, "static_dielectric_constant": 6.57, "mean_born_charges_e": {"Al": 2.75, "Ba": 2.66, "K": 1.23, "Na": 1.13, "O": -1.5, "P": 3.35}}, "run_times": ["r²SCAN+rVV10 relaxation, perturbation theory with a field and Allen–Feldman sums in our DFT code (102 atoms): 510 s on 16 vCPUs (AMD EPYC)."]}